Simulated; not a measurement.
{"formula": "Ca2Ag3Au4", "space_group": "Fmmm", "property": "optical response and colour of a metal", "method": {"name": "r²SCAN", "program": "dft", "known_error": "In our tests on 21 metals, its reflectance near 633 nm missed the measured one by 4 percentage points in the median, but by 19 to 28 in copper, TiN and AuAl₂, and in an earlier test by 38 in VN."}, "notes": ["The spectrum is that of independent particles, without local fields or spin–orbit coupling. The free electrons' damping isn't calculated, but taken as 0.1 eV. The transitions between bands are smeared by 0.1 eV, and their lifetimes, which would smooth peaks and dips, are left out.", "A reflectance is a flat surface's at normal incidence, and the colour is that of its mirror reflection in daylight. They and ε are means over polarisations. The film is free-standing and has that mean ε, and the sunlight is AM1.5G. The sphere is far smaller than the wavelength, and a value for a range is a mean over photon energy.", "r²SCAN puts the filled d bands of Ag and Au too high, so any transitions from them begin too low, in a true metal by some tenths of an eV.", "The lowest plasmon is taken as the first energy at which ε₁ rises through zero with an ε₂ under 2, or under 5 if that zero is sharp. The strongest peak of energy loss can lie far higher. Over 8 eV ε₁ often grazes zero, so the plasmon can be many eV wide, and another zero could have counted. Its energy hasn't been tested against measurement."], "structure": {"cell": {"a": 5.478, "b": 9.441, "c": 14.139}, "sites": [["Ca", "8i", 0, 0, 0.3555], ["Ag", "4a", 0, 0, 0], ["Ag", "8e", 0.25, 0.25, 0], ["Au", "16m", 0, 0.1629, 0.171]], "relaxed_in": "r²SCAN", "starting_structure": "a calculated one from the Alexandria database"}, "values": {"unscreened_plasma_energy_of_free_electrons_eV": 4.74, "least_unscreened_plasma_energy_over_polarisations_eV": 4.49, "polarisation_of_plasmon_and_onset": "none, as they are those of the mean ε", "lowest_plasmon_eV": 8.54, "interband_onset_eV": null, "reflectance_percent": {"450 nm": 52, "550 nm": 68, "633 nm": 71, "650 nm": 72}, "permittivity_at_633_nm": {"ε1": -13, "ε2": 12}, "interband_ε2": {"0.5 eV": 74, "0.75 eV": 68, "1 eV": 40, "1.25 eV": 25, "1.5 eV": 19, "2 eV": 11, "3 eV": 4.9, "5 eV": 4.4}, "plasmonic_quality_−ε1/ε2_at_633_nm": 1.1, "colour_CIELAB": {"L*": 85, "a*": -2, "b*": 13, "C*": 13}, "sunlight_absorbed_by_an_opaque_piece_percent": 31, "daylight_through_a_10_nm_film_percent": 39, "width_of_hyperbolic_range_eV": 0.0, "absorption_of_a_small_sphere_in_water_um2_per_um3": {"400 to 700 nm": 32, "700 to 1350 nm": 4.4}, "mean_interband_ε2_from_800_to_2500_nm": 44}, "ground_state": {"method": "r²SCAN", "program": "dft", "energy_above_hull_meV_per_atom": 55, "magnetic_order": "none"}, "notes_on_the_results": {"notes": ["The free electrons' plasma energy is 4.74 eV (5.0 along a, 4.7 along b and 4.5 along c). With the transitions between bands, the lowest plasmon lies at 8.54 eV, where the mean ε₁ rises through zero and ε₂, with the free electrons' part, is 1.7.", "Up to 8 eV, the mean ε₂ of the transitions between bands has a local peak of 6.4 at 3.7 eV. It is already over 1 at 0.3 eV, the lowest energy that is looked at, so no onset is given. A clear window, in which it stays under 1 just above the plasmon, is looked for only where the plasmon lies under 5 eV.", "At 633 nm, depending on the polarisation, it reflects 67% along a, 70% along b and 76% along c, a contrast of 9 points.", "The absorption of a small sphere of it in water has no strong, clear peak between 0.5 and 5 eV, but rises to 85 μm² per μm³ by 5 eV. The sphere's plasmon needs ε₁ near −3.5 and a small ε₂.", "From 3.05 eV to 4.05 eV, ε₁ is negative for one polarisation and positive for another, and that is the widest of several such stretches. But to count as hyperbolic it has to be larger in size than ε₂ in both, and no such range is 0.05 eV wide. Within that stretch it comes nearest at 3.28 eV, where ε is 0.57 + 5.2i along a, 1.2 + 6.3i along b and −3.1 + 5.3i along c."]}, "run_times": {"this_property": ["r²SCAN single point with independent-particle optics (9 atoms, 375 k-points, 141 bands, k·p interpolation between the k-points): 2.1 min on 4 vCPUs (AMD EPYC)."]}}